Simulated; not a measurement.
{"property": "core-level binding energies and their shifts (XPS)", "surface": "fluorinated wurtzite ZnO(10-10), with 11.9 F per nm²", "species": "Hhfac (hexafluoroacetylacetone (enol)), after a reaction on the surface. It is split into C5HF6O2 (bonded to the surface's Zn) and H (bonded to the surface's O). Within the adsorbate 1 O–H bond opened. Within the slab 1 Zn–O bond formed.", "structure_from": "r²SCAN+rVV10 in our DFT code relaxed it, after a search with a learned potential. That search was for the whole adsorbate and met this product on the way, so other products may lie lower, and the barrier to it wasn't calculated. In that functional it lies at -1.44 eV from the clean slab and the free adsorbate.", "series": ["Core levels of the products of the adsorption of Hhfac on fluorinated crystalline oxides, changing the oxide", "Core levels of the products of the adsorption of Hhfac on wurtzite ZnO(10-10), changing how the surface is ended"], "slab": "The slab was cut from the bulk crystal, with 4 bilayers, of which the lowest 2 are held. Some of the top layer's O were each exchanged for two F, at places that were sought with the learned potential PET-MAD and ranked in r²SCAN+rVV10. That layer is an oxyfluoride, with about a quarter of the F below the surface. Its back has the same ending, which is held too. Here its cell has 38 F, 64 Zn, 50 O, 5 C and 2 H in all, on 1.34 nm², which makes 0.75 of the added species per nm². The clean face is metastable, as a rearranged form of a slab of 144 atoms lies about 1.6 eV lower in r²SCAN+rVV10.", "definition": "A binding energy is the energy that takes one electron out of that atom's core shell, with the other electrons relaxed and the nuclei held, as in the main line of an X-ray photoelectron spectrum (XPS). It counts from the clean face's vacuum level, with the substrate's own lines held where they are on the clean face, as spectra are aligned in practice. A measured spectrum counts from the sample's Fermi level, and so lies several eV lower, so it's the distances between the lines here, the substrate's included, that compare with one. A shift is this line less the other, so that a positive one is a higher binding energy. Its initial-state part is the change in the depth of the shell's Kohn–Sham level without a hole, and its final-state part is the rest, which is negative where the hole is better screened. Satellites, multiplets and vibrations are left out.", "method": "Plane-wave PAW DFT in VASP 6.6.1, in r²SCAN, HSE06 and PBEsol, all on that one structure, with a cutoff of 450 eV, real-space projectors, Gaussian smearing of 0.05 eV, the Γ point, and the Coulomb kernel cut off across the vacuum. The PAW files are F, Zn, O, C and H. Each energy is the difference of two self-consistent total energies, with and without the hole (ΔSCF). The hole is spherical and has no spin, and the rest of the core is frozen. The runs have no spin. The electron leaves the slab. Our own classical correction turns the thin slab, with a hole in every cell, into a thick solid with one hole. It treats the hole as a charge in a layered dielectric (after Komsa and Pasquarello, Phys. Rev. Lett. 110, 095505, 2013), whose permittivity is the slab's own answer to a field in r²SCAN. With a hole the bands' fillings are held, with few or no empty bands, so VASP's warnings of too few bands and of their order are expected. The energy is minimised until a step gains under 3 meV, or for at most 16 steps (twice, if those still gain over 30), in PBEsol from the ground state's orbitals, and then in each other functional from the last one's. That aims at the state which grows out of the ground state, though where the hole pulls an empty level down, electrons can drift into it. Charges are Bader's, from critic2, and count the hole's own. They're only a rough guide to a shift, since a hole makes its atom's basin swell, and the border between two atoms of one element moves easily. So a species' gain of Bader electrons overstates what the hole draws from the slab, most of all where its atom is bonded to the surface. A bond here is a distance within about 0.4 Å of the sum of two covalent radii.", "scale": "The calculation gives only differences, so each functional is made to match one measured line of each element, which no shift depends on: O 1s at 539.9 eV in H2O gas (as given by Ozaki et al., 2016); F 1s at 694.31 eV in HF gas (as given by Beach, 1985); C 1s at 290.84 eV in CH4 gas (as given by Wang and Chong, 2025); Zn 2p3/2 at 1021.8 eV from the Fermi level in zinc (as given by the X-Ray Data Booklet), with HSE06 made to match r²SCAN on ZnMe2 gas instead. ", "known_errors": "Our lab check was on OH, water and small molecules on oxides, half of them on TiO₂. r²SCAN missed 14 measured shifts between two lines of one element in one sample by 0.30 eV on average, or 11% of their mean size (HSE06 by 0.31 eV and PBEsol by 0.29 eV), and by 1.1 at most, and had the right sign in 14 of the 14 of 0.2 eV or more. It missed 4 distances between lines of unlike elements by 0.34 eV on average, or 0.16% (HSE06 by 0.26 eV and PBEsol by 0.53 eV), and by 0.5 at most. That met our own marks. It had no case like this one, with such a species on this sort of substrate, so these values' errors may be larger. The scale of Zn is set in a metallic crystal, and carries over to other materials less well. On such scales r²SCAN's binding energies of gases were off from measurements by -0.1 to +0.1 eV for Sn, -1.2 to -0.3 eV for Ti, -1.1 to -0.3 eV for Cr, +0.3 to +0.4 eV for Fe and +0.2 to +0.9 eV for Co (at most 0.3%), and no other element was tested. A distance between such a line and another element's has that error too, and shifts between like compounds should be surer. On the molecules by which we chose the PAW files, r²SCAN's shifts differed on average from those of all-electron PySCF, whose whole core relaxes, by 0.03 eV for O (2%; 8 molecules; 0.05 eV in the final-state part alone), 0.03 eV for F (3%; 8 molecules; 0.01 eV in the final-state part alone), 0.05 eV for C (1%; 10 molecules; 0.03 eV in the final-state part alone) and 0.14 eV for Zn (6%; 3 molecules; 0.29 eV in the final-state part alone). In tests on a few insulators and semiconductors, a line moved by 0.03 eV on average and 0.16 at most with the holes twice as far apart, at the same coverage (21 holes, in PBEsol); by 0.03 eV on average and 0.10 at most with a thicker slab (9 holes, in PBEsol); by 0.01 eV on average and 0.08 at most with a finer k-mesh (15 holes, in PBEsol); by 0.03 eV on average and 0.13 at most with a cutoff of 600 eV and exact projectors (9 holes, in r²SCAN). Between our thin slabs of one compound, the distance of the substrate's own lines from each other varies by up to about 0.4 eV (0.7 in SrTiO₃). No shift of a surface species from a free molecule was checked against measurements, and such a one also has the error of the face's vacuum level. The lines are for this coverage, and include the field of the species in the other cells. In three PBEsol tests outside metals, a quarter of the coverage moved a line by 0.14 to 0.37 eV, or 14 to 27% of the species' change to the vacuum level. A line also depends on its structure: bonds 0.02 Å shorter moved one molecule's Hf 4f by 0.22 eV.", "not_calculated": "The lines of 1 further sort of atom in or beside the species.", "substrate": {"about": "Its own lines are of a hole on one atom near the clean slab's middle, which is only 6 Å under its outermost atoms, moved by their initial-state shifts to the mean of that element's atoms there.", "binding_energy_eV": {"Zn 2p3/2": {"r²SCAN": 1027.9, "HSE06": 1028.14, "PBEsol": 1027.7}, "O 1s": {"r²SCAN": 537.17, "HSE06": 537.24, "PBEsol": 537.19}}, "standard_deviation_of_those_atoms'_levels_in_r²SCAN_eV": {"Zn": 0.08, "O": 0.09}, "electronic_permittivity_in_the_slab's_middle_in_r²SCAN": 4.2, "change_of_the_vacuum_level_from_the_clean_face's_in_r²SCAN_eV": -0.34}, "lines": [{"line": "O 1s", "atom": "O1", "which_is": "O in C5HF6O2, bonded to C, and to 2 Zn of the surface", "atoms_like_it_with_itself": 1, "bond_lengths_ang": {"C": [1.27], "surface Zn": [2.1, 2.19]}, "height_over_the_clean_face's_outermost_heavy_atom_ang": -0.6, "binding_energy_eV": {"r²SCAN": 538.62, "HSE06": 538.69, "PBEsol": 538.49}, "shifts": [{"from": "the substrate's own line", "eV": {"r²SCAN": 1.45, "HSE06": 1.44, "PBEsol": 1.3}, "initial-state_part_in_r²SCAN_eV": 0.58, "final-state_part_in_r²SCAN_eV": 0.87}, {"from": "free Hhfac's O bonded to C", "eV": {"r²SCAN": -0.28, "HSE06": -0.23, "PBEsol": -0.45}, "initial-state_part_in_r²SCAN_eV": 1.1, "final-state_part_in_r²SCAN_eV": -1.38}], "in_r²SCAN": {"bader_charge_without_and_with_the_hole_e": [-1.22, -0.75], "species'_gain_of_bader_electrons_with_the_hole": 0.21, "correction_for_the_hole's_images_already_included_eV": 2.78}}, {"line": "F 1s", "atom": "F2", "which_is": "F in C5HF6O2, bonded to C", "atoms_like_it_with_itself": 6, "bond_lengths_ang": {"C": [1.34]}, "height_over_the_clean_face's_outermost_heavy_atom_ang": 1.9, "binding_energy_eV": {"r²SCAN": 693.97, "HSE06": 694.13, "PBEsol": 693.8}, "shifts": [{"from": "free Hhfac's F bonded to C (the mean of 6 such atoms, at 694.49 eV in r²SCAN, which lie from 694.41 to 694.63)", "eV": {"r²SCAN": -0.51, "HSE06": -0.4, "PBEsol": -0.65}, "initial-state_part_in_r²SCAN_eV": 0.51, "final-state_part_in_r²SCAN_eV": -1.02}], "in_r²SCAN": {"bader_charge_without_and_with_the_hole_e": [-0.65, 0.07], "species'_gain_of_bader_electrons_with_the_hole": 0.11, "range_of_the_like_atoms'_initial-state_shifts_from_this_one_eV": [-0.05, 0.11], "correction_for_the_hole's_images_already_included_eV": 3.02}}, {"line": "C 1s", "atom": "C3", "which_is": "C in C5HF6O2, bonded to O and 2 C", "atoms_like_it_with_itself": 2, "bond_lengths_ang": {"O": [1.26], "C": [1.4, 1.54]}, "height_over_the_clean_face's_outermost_heavy_atom_ang": 0.8, "doubt": "Its energy was slow to settle, probably as electrons drifted into a level that the hole pulls down. So every functional's value may include some or all of that transfer, and a measured line may be split, or lie higher. ", "binding_energy_eV": {"r²SCAN": 293.64, "HSE06": 294.09, "PBEsol": 293.37}, "shifts": [{"from": "free Hhfac's C bonded to O and 2 C (the mean of 2 such atoms, at 294.40 eV in r²SCAN, which lie from 294.33 to 294.47)", "eV": {"r²SCAN": -0.76, "HSE06": -0.52, "PBEsol": -0.94}, "initial-state_part_in_r²SCAN_eV": 0.75, "final-state_part_in_r²SCAN_eV": -1.51}], "in_r²SCAN": {"bader_charge_without_and_with_the_hole_e": [0.83, -0.28], "species'_gain_of_bader_electrons_with_the_hole": 0.27, "range_of_the_like_atoms'_initial-state_shifts_from_this_one_eV": [0.0, 0.11], "correction_for_the_hole's_images_already_included_eV": 2.85}}, {"line": "O 1s", "atom": "O4", "which_is": "O in C5HF6O2, bonded to C, and to Zn of the surface", "atoms_like_it_with_itself": 1, "bond_lengths_ang": {"C": [1.26], "surface Zn": [2.13]}, "height_over_the_clean_face's_outermost_heavy_atom_ang": -0.3, "binding_energy_eV": {"r²SCAN": 538.27, "HSE06": 538.35, "PBEsol": 538.15}, "shifts": [{"from": "the substrate's own line", "eV": {"r²SCAN": 1.1, "HSE06": 1.1, "PBEsol": 0.95}, "initial-state_part_in_r²SCAN_eV": 0.19, "final-state_part_in_r²SCAN_eV": 0.91}, {"from": "free Hhfac's O bonded to C", "eV": {"r²SCAN": -0.63, "HSE06": -0.57, "PBEsol": -0.8}, "initial-state_part_in_r²SCAN_eV": 0.71, "final-state_part_in_r²SCAN_eV": -1.34}], "in_r²SCAN": {"bader_charge_without_and_with_the_hole_e": [-1.22, -0.75], "species'_gain_of_bader_electrons_with_the_hole": 0.18, "correction_for_the_hole's_images_already_included_eV": 2.8}}, {"line": "C 1s", "atom": "C5", "which_is": "C in C5HF6O2, bonded to 3 F and C", "atoms_like_it_with_itself": 2, "bond_lengths_ang": {"F": [1.33, 1.34, 1.34], "C": [1.54]}, "height_over_the_clean_face's_outermost_heavy_atom_ang": 1.8, "binding_energy_eV": {"r²SCAN": 298.34, "HSE06": 298.75, "PBEsol": 297.97}, "shifts": [{"from": "free Hhfac's C bonded to 3 F and C (the mean of 2 such atoms, at 298.93 eV in r²SCAN, which lie from 298.76 to 299.11)", "eV": {"r²SCAN": -0.59, "HSE06": -0.45, "PBEsol": -0.75}, "initial-state_part_in_r²SCAN_eV": 0.48, "final-state_part_in_r²SCAN_eV": -1.07}], "in_r²SCAN": {"bader_charge_without_and_with_the_hole_e": [1.87, 0.91], "species'_gain_of_bader_electrons_with_the_hole": 0.12, "range_of_the_like_atoms'_initial-state_shifts_from_this_one_eV": [0.0, 0.06], "correction_for_the_hole's_images_already_included_eV": 3.02}}, {"line": "C 1s", "atom": "C6", "which_is": "C in C5HF6O2, bonded to H and 2 C", "atoms_like_it_with_itself": 1, "bond_lengths_ang": {"H": [1.08], "C": [1.39, 1.4]}, "height_over_the_clean_face's_outermost_heavy_atom_ang": 1.3, "binding_energy_eV": {"r²SCAN": 291.1, "HSE06": 291.27, "PBEsol": 290.97}, "shifts": [{"from": "free Hhfac's C bonded to H and 2 C", "eV": {"r²SCAN": -0.69, "HSE06": -0.56, "PBEsol": -0.84}, "initial-state_part_in_r²SCAN_eV": 0.63, "final-state_part_in_r²SCAN_eV": -1.32}], "in_r²SCAN": {"bader_charge_without_and_with_the_hole_e": [-0.03, -1.26], "species'_gain_of_bader_electrons_with_the_hole": 0.19, "correction_for_the_hole's_images_already_included_eV": 2.89}}, {"line": "Zn 2p3/2", "atom": "Zn7", "which_is": "surface Zn bonded to 2 F and 2 O, and to O of the species", "atoms_like_it_with_itself": 1, "bond_lengths_ang": {"F": [1.94, 1.94], "O": [2.07, 2.15], "species O": [2.13]}, "height_over_the_clean_face's_outermost_heavy_atom_ang": -1.0, "binding_energy_eV": {"r²SCAN": 1028.29, "HSE06": 1028.52, "PBEsol": 1028.02}, "shifts": [{"from": "the substrate's own line", "eV": {"r²SCAN": 0.39, "HSE06": 0.39, "PBEsol": 0.32}, "initial-state_part_in_r²SCAN_eV": -0.28, "final-state_part_in_r²SCAN_eV": 0.67}], "in_r²SCAN": {"bader_charge_without_and_with_the_hole_e": [1.43, 2.02], "correction_for_the_hole's_images_already_included_eV": 2.64}}, {"line": "Zn 2p3/2", "atom": "Zn8", "which_is": "surface Zn bonded to 2 O and 2 F, and to O of the species", "atoms_like_it_with_itself": 1, "bond_lengths_ang": {"O": [1.95, 2.0], "F": [1.97, 2.0], "species O": [2.19]}, "height_over_the_clean_face's_outermost_heavy_atom_ang": -2.6, "binding_energy_eV": {"r²SCAN": 1028.66, "HSE06": 1028.93, "PBEsol": 1028.35}, "shifts": [{"from": "the substrate's own line", "eV": {"r²SCAN": 0.76, "HSE06": 0.8, "PBEsol": 0.65}, "initial-state_part_in_r²SCAN_eV": 0.22, "final-state_part_in_r²SCAN_eV": 0.54}], "in_r²SCAN": {"bader_charge_without_and_with_the_hole_e": [1.4, 2.01], "correction_for_the_hole's_images_already_included_eV": 2.53}}, {"line": "O 1s", "atom": "O9", "which_is": "surface O bonded to H and 2 Zn", "atoms_like_it_with_itself": 1, "bond_lengths_ang": {"H": [0.97], "Zn": [1.95, 1.99]}, "height_over_the_clean_face's_outermost_heavy_atom_ang": -1.9, "binding_energy_eV": {"r²SCAN": 538.78, "HSE06": 538.88, "PBEsol": 538.65}, "shifts": [{"from": "the substrate's own line", "eV": {"r²SCAN": 1.61, "HSE06": 1.63, "PBEsol": 1.46}, "initial-state_part_in_r²SCAN_eV": 0.62, "final-state_part_in_r²SCAN_eV": 0.99}], "in_r²SCAN": {"bader_charge_without_and_with_the_hole_e": [-1.27, -0.85], "correction_for_the_hole's_images_already_included_eV": 2.59}}, {"line": "O 1s", "atom": "O10", "which_is": "surface O bonded to 4 Zn", "atoms_like_it_with_itself": 1, "bond_lengths_ang": {"Zn": [1.88, 1.91, 2.07, 2.12]}, "height_over_the_clean_face's_outermost_heavy_atom_ang": -1.7, "binding_energy_eV": {"r²SCAN": 536.94, "HSE06": 537.0, "PBEsol": 537.0}, "shifts": [{"from": "the substrate's own line", "eV": {"r²SCAN": -0.23, "HSE06": -0.24, "PBEsol": -0.19}, "initial-state_part_in_r²SCAN_eV": -0.45, "final-state_part_in_r²SCAN_eV": 0.22}], "in_r²SCAN": {"bader_charge_without_and_with_the_hole_e": [-1.23, -0.78], "correction_for_the_hole's_images_already_included_eV": 2.55}}, {"line": "Zn 2p3/2", "atom": "Zn11", "which_is": "surface Zn bonded to 3 F and O, and to O of the species", "atoms_like_it_with_itself": 1, "bond_lengths_ang": {"F": [1.94, 1.96, 2.19], "O": [2.04], "species O": [2.1]}, "height_over_the_clean_face's_outermost_heavy_atom_ang": -1.3, "binding_energy_eV": {"r²SCAN": 1028.32, "HSE06": 1028.56, "PBEsol": 1028.03}, "shifts": [{"from": "the substrate's own line", "eV": {"r²SCAN": 0.42, "HSE06": 0.42, "PBEsol": 0.33}, "initial-state_part_in_r²SCAN_eV": -0.4, "final-state_part_in_r²SCAN_eV": 0.82}], "in_r²SCAN": {"bader_charge_without_and_with_the_hole_e": [1.46, 2.07], "correction_for_the_hole's_images_already_included_eV": 2.63}}], "agreement_of_the_functionals": {"shifts_whose_sign_they_agree_on": 13, "shifts_whose_sign_they_disagree_on": 0, "their_mean_span": "0.19 eV, or 27% of the shifts' mean size"}, "clean_face's_top_atoms'_binding_energies_in_r²SCAN_eV": ["F bonded to 2 Zn, 0.0 Å deep: 690.70", "Zn bonded to 2 O and 2 F, 1.2 Å deep: 1028.17", "O bonded to 3 Zn, 1.8 Å deep: 536.53", "F bonded to 3 Zn, 1.9 Å deep: 691.98", "Zn bonded to 3 F and O, 1.4 Å deep: 1028.73", "Zn bonded to 3 O and F, 2.6 Å deep: 1027.94", "O bonded to 4 Zn, 2.6 Å deep: 536.99", "F bonded to 2 Zn, 0.6 Å deep: 691.15"], "structure": {"about": "In Å, with z along the outward normal. The atoms with lines are numbered, and the rest of the species and the slab's nearest atoms follow.", "cell_ang": [[12.903, 0.0, 0.0], [0.0, 10.392, 0.0], [0.0, 0.0, 26.0]], "atoms": ["O1 0.00 0.00 0.00", "F2 -1.10 -1.93 2.54", "C3 2.53 -0.08 1.47", "O4 2.77 0.44 0.35", "C5 3.75 -0.22 2.41", "C6 1.29 -0.53 1.94", "Zn7 2.74 2.44 -0.38", "Zn8 0.68 -0.78 -1.93", "O9 2.29 -1.68 -1.29", "O10 2.47 4.38 -1.03", "Zn11 -0.88 1.80 -0.65", "C 0.11 -0.39 1.20", "F 3.62 -1.23 3.27", "F 3.90 0.91 3.11", "F 4.86 -0.42 1.69", "C -1.20 -0.73 1.94", "F -1.47 0.18 2.88", "F -2.23 -0.78 1.08", "H 1.22 -0.96 2.92", "H 2.29 -1.49 -0.34", "Zn 0.89 4.23 -2.03", "Zn 4.02 4.60 -2.13", "F 0.83 2.53 -0.04", "F 4.40 2.62 0.59", "F -2.28 2.04 0.67", "F -0.99 -1.75 -1.59", "Zn 3.72 -0.46 -1.93", "O 0.71 -1.24 -3.88", "F 0.57 1.18 -2.30", "O -2.42 1.27 -1.89", "Zn 2.39 6.48 -0.74", "O 3.95 1.46 -1.87", "F -0.90 3.85 -1.39", "F 3.71 7.18 0.56", "F -2.60 -3.56 0.59", "O 4.13 6.52 -1.98", "F 0.73 6.28 -2.32", "Zn 5.59 1.85 -0.72", "Zn -3.81 2.02 -0.51", "F 0.59 6.75 0.12", "O 3.90 -1.20 -3.77", "O -4.17 -1.39 -1.17", "F 5.47 -1.24 -1.22"]}, "run_times": ["the ground state of a slab in VASP, in PBEsol and then r²SCAN and then HSE06, with its answer to a field (159 atoms): 7,093 s on 16 vCPUs (AMD EPYC).", "a core hole of a slab in VASP, in PBEsol and then r²SCAN and then HSE06, 11 runs (159 atoms): 2,690 to 5,208 s each on 16 vCPUs (AMD EPYC, Intel Xeon)."]}